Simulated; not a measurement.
{"formula": "C18H20N2O14S2", "space_group": "P-1", "property": "band gap", "method": {"name": "HSE06, without phonons or spin–orbit coupling, but for the values that name the coupling", "program": "dft", "known_error": ""}, "notes": ["Coordinates of k are in the reciprocal axes of the conventional cell."], "values": {"band_gap_eV": 2.34, "gap_type": "direct", "valence_top_at": "zone-boundary point k = (0.5, 0, 0)", "conduction_bottom_at": "zone-boundary point k = (0.5, 0, 0)", "least_direct_gap_eV": 2.34, "band_gap_with_spin_orbit_eV": 2.34}, "structure": {"cell": {"a": 6.619, "b": 6.795, "c": 12.727, "alpha": 100.4, "beta": 95.96, "gamma": 107.49}, "sites": [["C", "2i", 0.0169, 0.2297, 0.3297], ["C", "2i", 0.08, 0.2744, 0.5237], ["C", "2i", 0.144, 0.7904, 0.4772], ["C", "2i", 0.1577, 0.2817, 0.4264], ["C", "2i", 0.205, 0.831, 0.671], ["C", "2i", 0.2278, 0.3313, 0.6267], ["C", "2i", 0.2849, 0.8414, 0.5754], ["C", "2i", 0.3856, 0.2958, 0.9961], ["C", "2i", 0.3991, 0.6223, 0.9579], ["H", "2i", 0.0991, 0.7616, 0.327], ["H", "2i", 0.1549, 0.6179, 0.151], ["H", "2i", 0.1137, 0.3584, 0.9226], ["H", "2i", 0.1682, 0.8549, 0.1469], ["H", "2i", 0.3294, 0.3289, 0.4279], ["H", "2i", 0.3155, 0.8716, 0.7467], ["H", "2i", 0.2858, 0.1343, 0.9904], ["H", "2i", 0.3095, 0.7122, 0.9238], ["H", "2i", 0.4565, 0.8935, 0.5758], ["H", "2i", 0.4702, 0.5747, 0.313], ["O", "2i", 0.056, 0.844, 0.8807], ["O", "2i", 0.1098, 0.7058, 0.1059], ["O", "2i", 0.1664, 0.3312, 0.7153], ["O", "2i", 0.2247, 0.8078, 0.3863], ["O", "2i", 0.2518, 0.4597, 0.2142], ["O", "2i", 0.2691, 0.1096, 0.2077], ["O", "2i", 0.4314, 0.3827, 0.6163], ["N", "2i", 0.2924, 0.4207, 0.9554], ["S", "2i", 0.1241, 0.236, 0.2088]], "relaxed_in": "r²SCAN+rVV10", "starting_structure": "a measured one from the Crystallography Open Database"}, "ground_state": {"method": "r²SCAN+rVV10", "program": "dft", "energy_above_hull_meV_per_atom": 184, "band_gap_eV": 1.49, "magnetic_order": "none"}, "notes_on_the_results": {"notes": ["The conduction bands are as low at the zone-boundary point k = (0.5, −0.5, 0.5), to within 0.01 eV.", "Spin–orbit coupling doesn't change the gap in r²SCAN on this structure, and so is taken not to change HSE06's.", "The remaining notes are on the crystal's structure and ground state.", "Its volume ends 6% smaller than in the measured structure from which it began. The calculation leaves out thermal and zero-point expansion."]}, "run_times": {"this_property": ["HSE06 single point with band energies (56 atoms, 30 k-points, bands at 6 k-points): 58 s on 32 vCPUs (Intel Xeon).", "r²SCAN single point, 2 runs (56 atoms): 13 s (24 k-points) and 65 s (90 k-points) on 16 vCPUs (Intel Xeon).", "r²SCAN single point with band energies, 2 runs (56 atoms, 24 k-points): 24 s (bands at 52 k-points) and 29 s (bands at 90 k-points) on 16 vCPUs (Intel Xeon).", "r²SCAN+SOC single point with band energies (56 atoms, 24 k-points, with a search for the band edges over many further k-points): 32 s on 16 vCPUs (Intel Xeon).", "Together these used 74 vCPU-minutes.", "Of these, the runs added for a study of the band edges with spin–orbit coupling (methods run: r²SCAN, r²SCAN+SOC) used 43 vCPU-minutes.", "A calculation may also rest on runs that weren't added for it."]}}